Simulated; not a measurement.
{"formula": "Rb4PoO4", "space_group": "P-1", "property": "electric field gradients and quadrupole couplings", "method": {"name": "r²SCAN", "program": "dft", "known_error": "In our tests on 74 crystals, 83 quadrupole couplings of various elements lay typically 10% from the measured ones, and within 25% four times in five, though small ones can be far off."}, "notes": ["The gradients are for atoms at rest. Vzz is the tensor's principal value of largest size. A coupling is the size of eQVzz/h, for the isotope's tabulated quadrupole moment Q (Stone, IAEA, INDC(NDS)-0833, 2021). A site's number counts its element's sites in the structure's order.", "Spin–orbit coupling is left out, which can move the gradients at and beside Po. In our tests it moved some heavy elements' by next to nothing, and Bi's in Bi₂Se₃ by over half.", "We haven't compared a gradient at Po with measurement, so the known error doesn't cover it.", "The remaining notes are on the crystal's structure and ground state.", "Nearly all the compounds of Po from which the hull is built are copies of like elements' compounds, so a missing competing phase is likelier than usual.", "With spin–orbit coupling a gap in r²SCAN is usually too narrow, so it needn't be nearer the real one than the gap without."], "caution": "Some of these results are doubtful; see the notes after them.", "values": {"sites": {"Rb1": {"Vzz_1e21_V_per_m2": -6.23, "asymmetry": 0.77, "Vzz_axis": "at 29° to its shortest bond (to O)", "isotope": "87Rb", "quadrupole_coupling_size_MHz": 20.1, "highest_NQR_line_MHz": 11.0}, "Rb2": {"Vzz_1e21_V_per_m2": 5.1, "asymmetry": 0.89, "Vzz_axis": "at 85° to its shortest bond (to O)", "isotope": "87Rb", "quadrupole_coupling_size_MHz": 16.5, "highest_NQR_line_MHz": 9.26}, "Rb3": {"Vzz_1e21_V_per_m2": 7.36, "asymmetry": 0.53, "Vzz_axis": "at 62° to its shortest bond (to O)", "isotope": "87Rb", "quadrupole_coupling_size_MHz": 23.7, "highest_NQR_line_MHz": 12.4}, "Rb4": {"Vzz_1e21_V_per_m2": 8.83, "asymmetry": 0.71, "Vzz_axis": "at 53° to its shortest bond (to O)", "isotope": "87Rb", "quadrupole_coupling_size_MHz": 28.5, "highest_NQR_line_MHz": 15.4}, "Po": {"Vzz_1e21_V_per_m2": -39.2, "asymmetry": 0.07}, "O1": {"Vzz_1e21_V_per_m2": 5.27, "asymmetry": 0.51, "isotope": "17O", "quadrupole_coupling_size_MHz": 3.26, "highest_NQR_line_MHz": 0.935}, "O2": {"Vzz_1e21_V_per_m2": 11.9, "asymmetry": 0.16, "isotope": "17O", "quadrupole_coupling_size_MHz": 7.36, "highest_NQR_line_MHz": 2.2}, "O3": {"Vzz_1e21_V_per_m2": -3.82, "asymmetry": 0.86, "isotope": "17O", "quadrupole_coupling_size_MHz": 2.37, "highest_NQR_line_MHz": 0.641}, "O4": {"Vzz_1e21_V_per_m2": 6.52, "asymmetry": 0.37, "isotope": "17O", "quadrupole_coupling_size_MHz": 4.04, "highest_NQR_line_MHz": 1.18}}}, "structure": {"cell": {"a": 6.955, "b": 7.03, "c": 10.243, "alpha": 74.67, "beta": 70.93, "gamma": 64.51}, "sites": [["Rb", "2i", -0.0013, 0.2248, 0.0526], ["Rb", "2i", 0.07, 0.263, 0.667], ["Rb", "2i", 0.2605, 0.7321, 0.5387], ["Rb", "2i", 0.4616, 0.7011, 0.1226], ["Po", "2i", 0.3621, 0.1841, 0.2742], ["O", "2i", 0.1456, 0.028, 0.2961], ["O", "2i", 0.2175, 0.4249, 0.136], ["O", "2i", 0.3285, 0.4128, 0.3947], ["O", "2i", 0.3401, 0.9438, 0.8711]], "relaxed_in": "r²SCAN", "starting_structure": "a guess, made by putting other elements into another crystal's structure, with its cell estimated from like compounds, by learned potentials and a fit to DFT's volumes"}, "ground_state": {"method": "r²SCAN", "program": "dft", "energy_above_hull_meV_per_atom": 0, "magnetic_order": "none"}, "notes_on_the_results": {"notes": ["Where the asymmetry is near 1, Vzz's sign and axis say little.", "The remaining notes are on the crystal's structure and ground state.", "Spin–orbit coupling narrows the gap in r²SCAN little, if at all. In our tests on such compounds of Pb, Bi or Po, that gap was typically 20 to 30% narrower than HSE06's, which may itself be too wide."]}, "run_times": {"this_property": ["r²SCAN single point with electric field gradients (18 atoms, 108 k-points): 9 s on 16 vCPUs (AMD EPYC)."]}}